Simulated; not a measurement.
{"material": "amorphous Ta₆₇La₃₃ oxide", "nominal_atomic_percent": {"La": 10.41, "O": 68.45, "Ta": 21.14}, "how_its_cells_were_made": "The learned potential PET-MAD-S 1.6 cooled 6 melts of about 102 atoms (starting temperature 4300 to 4500 K) at 95 to 99 K/ps, with its pressure corrected to DFT's, to 45% of their starting temperature, and then to 300 K in a few ps. VASP, in r²SCAN+rVV10 without spin, then relaxed each glass's atoms and volume at 0 K. Springs kept the hot anions from pairing. So fast a quench leaves more disorder than a real glass has, and the composition may really crystallise or unmix.", "cell": "Number 5 of 6. One cell's values scatter about the glass's.", "atoms_in_the_cell": {"La": 11, "O": 69, "Ta": 21}, "structure": {"method": "A learned potential's quench, last relaxed in r²SCAN+rVV10 by our DFT code.", "cubic_cell_side_angstrom": 11.323, "positions_angstrom": {"La": [[9.25, 11.02, 0.85], [2.37, 6.26, 4.02], [8.16, 6.07, 10.04], [2.2, 2.46, 5.3], [2.5, 2.81, 1.52], [10.4, 11.16, 7.72], [2.58, 6.5, 10.48], [0.03, 9.16, 3.3], [6.51, 9.46, 8.23], [4.04, 9.58, 4.92], [8.04, 9.52, 4.72]], "O": [[5.09, 2.79, 5.42], [4.8, 6.0, 6.24], [10.0, 4.14, 6.67], [0.74, 2.47, 10.19], [4.49, 7.44, 3.96], [3.28, 1.29, 0.03], [10.15, 4.71, 11.03], [9.36, 2.5, 3.77], [3.2, 0.41, 5.93], [8.69, 9.25, 7.24], [5.88, 11.16, 4.61], [0.05, 1.31, 5.79], [3.23, 7.18, 8.25], [1.37, 4.78, 5.54], [10.46, 2.2, 0.93], [10.22, 10.36, 5.11], [8.56, 1.88, 10.79], [9.37, 7.05, 0.78], [0.23, 6.57, 7.28], [0.53, 6.93, 0.06], [3.68, 4.53, 8.53], [3.28, 3.95, 3.68], [6.05, 7.34, 8.78], [8.74, 6.29, 7.62], [4.28, 1.62, 2.86], [0.74, 4.44, 1.68], [2.48, 8.77, 3.02], [9.66, 4.85, 2.47], [7.49, 2.6, 7.02], [4.78, 10.85, 9.43], [3.55, 6.4, 1.64], [4.86, 10.05, 2.51], [3.36, 8.7, 0.15], [0.1, 9.05, 7.33], [9.92, 1.94, 8.68], [7.27, 7.47, 3.56], [5.95, 0.59, 0.67], [8.63, 3.91, 9.12], [7.25, 5.86, 0.97], [1.38, 8.47, 9.51], [1.06, 4.87, 9.01], [1.45, 3.01, 7.45], [7.66, 11.18, 2.64], [2.77, 4.09, 10.94], [3.98, 9.5, 7.34], [8.31, 0.69, 5.44], [2.15, 8.24, 5.79], [5.01, 3.75, 1.49], [5.62, 0.45, 7.05], [6.21, 8.35, 5.83], [9.79, 7.73, 5.27], [5.75, 7.66, 1.49], [7.33, 5.27, 5.5], [0.78, 2.48, 3.38], [9.79, 7.74, 9.45], [7.91, 0.15, 8.67], [10.46, 10.39, 9.95], [1.92, 10.66, 8.08], [6.07, 2.28, 9.69], [6.62, 2.08, 3.62], [3.47, 1.73, 8.78], [7.7, 9.1, 0.26], [5.04, 5.74, 10.63], [5.73, 5.21, 3.4], [0.33, 6.85, 2.87], [11.05, 9.37, 0.92], [10.68, 0.16, 2.84], [9.03, 8.97, 2.6], [6.51, 4.88, 8.1]], "Ta": [[3.6, 0.11, 7.74], [10.13, 0.86, 4.51], [5.88, 0.38, 2.62], [2.09, 8.65, 7.64], [0.41, 4.71, 7.14], [4.9, 5.93, 8.1], [5.37, 5.63, 1.1], [10.57, 3.2, 2.51], [8.11, 4.57, 7.03], [10.89, 5.96, 1.4], [9.96, 7.78, 7.08], [3.95, 8.41, 1.8], [5.13, 3.39, 3.51], [4.88, 1.04, 10.52], [6.07, 6.7, 4.81], [10.2, 2.95, 10.38], [2.27, 3.32, 9.29], [7.82, 7.85, 1.61], [6.48, 1.43, 5.67], [7.83, 1.96, 8.98], [11.08, 8.67, 10.47]]}}, "density": {"method": "The volume that VASP's r²SCAN+rVV10 gave after the learned potential's quench.", "known_error": "It was 4% from the measured density (root mean square) in 45 oxide glasses and dense films.", "g_per_cm3": 7.36}, "thermal_conductivity": {"method": "Calculated by the harmonic theory of Allen and Feldman, in r²SCAN+rVV10 without spin, by our plane-wave PAW DFT code. That relaxed the cell's atoms again at its volume, to 0.003 eV/Å, and found its force constants by perturbation theory, at 500 eV and Γ. They were interpolated to 4×4×4 wavevectors, with the long-ranged forces of the Born charges. A mode's diffusivity sums its couplings to the others by the heat flux, and we gave that sum's delta function a Gaussian's standard deviation of 1 meV, which is four spacings of the lower half of the modes. The modes have Bose–Einstein statistics, and the structure is frozen at every temperature. Anharmonicity, the long free paths of sound waves, any electrons' heat and a film's interfaces are left out.", "known_error": "It usually reads low, and it failed its check on films. For about 55 bulk oxide glasses at room temperature, it gave a median 0.8 of the measured value, and 0.65 to 1.1 for eight in ten. About a quarter of those were measured as diffusivities, which we multiplied by our own heat capacities. For 19 oxide and nitride films the median was 0.8 too, but that range was 0.5 to 1.6, and it predicted the changes between one laboratory's films no better than assuming none. In–Zn and In–Ga–Zn oxides read 0.45 to 0.75, and no oxide of Hf or Zr could be checked. Other temperatures are nearly unchecked, and the cold values can be much lower still, as Si₃N₄'s was at 100 K.", "at_300_k_w_per_m_k": 0.639, "along_x_y_and_z_at_300_k_w_per_m_k": [0.642, 0.648, 0.627], "by_temperature_w_per_m_k": {"100 K": 0.339, "150 K": 0.453, "200 K": 0.536, "250 K": 0.595, "300 K": 0.639, "400 K": 0.694, "500 K": 0.725, "600 K": 0.744}}, "dielectric_response": {"method": "Perturbation theory in r²SCAN+rVV10 by our DFT code, on a shifted 2×2×2 mesh, with the ions' part from the harmonic modes at Γ. One soft mode can dominate that part in a cell.", "known_error": "These weren't themselves checked against measurements. In 356 oxide cells both constants were a median 2% above those of a method in VASP, whose static constant erred by about 25% against measured oxides. That one was 1.6 to 1.8 times too high for five of nine films with much La or Zr, and only 0.4 to 0.6 of the four highest measured constants, those of Nb₂O₅, SrTa₂O₆, LaLuO₃ and a bismuth borate.", "electronic_dielectric_constant": 4.22, "static_dielectric_constant": 21.1, "mean_born_charges_e": {"La": 4.35, "O": -2.49, "Ta": 5.89}}, "run_times": ["r²SCAN+rVV10 relaxation, perturbation theory with a field and Allen–Feldman sums in our DFT code (101 atoms): 694 s on 16 vCPUs (AMD EPYC)."]}